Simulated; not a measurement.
{"formula": "Tb6IrBr10", "space_group": "P-1", "property": "electric field gradients and quadrupole couplings", "method": {"name": "r²SCAN+rVV10", "program": "our DFT code", "known_error": "These runs use our DFT code's usual PAW data, as the ground state did."}, "notes": ["The gradients are for atoms at rest. Vzz is the tensor's principal value of largest size. A coupling is the size of eQVzz/h, for the isotope's tabulated quadrupole moment Q (Stone, IAEA, INDC(NDS)-0833, 2021). A site's number counts its element's sites in the structure's order.", "Spin–orbit coupling is left out, which can move the gradients at and beside Ir. In our tests it moved some heavy elements' by next to nothing, and Bi's in Bi₂Se₃ by over half.", "The gradients are those of the magnetic state, whose order, uneven filling of the orbitals or slight distortion can give a site a gradient or an asymmetry that the structure's symmetry forbids. Where it makes a site's atoms differ, the largest is given. An NQR line leaves out the hyperfine field of that order, which would split it.", "Any hyperfine field from the 4f moments of Tb is left out.", "The remaining notes are on the crystal's structure and ground state.", "Tb is calculated as trivalent, with its 4f electrons held in the core, so their moment and levels are left out. Its PAW file is pslibrary's, regenerated with an added f projector that was set by agreement with VASP.", "The ground state's values with spin–orbit coupling are our DFT code's without it, plus the changes that VASP finds in r²SCAN, since our DFT code can't add it with our PAW files that hold 4f electrons in the core.", "r²SCAN+rVV10 can choose the wrong magnetic order, or give one to a crystal that really has none."], "caution": "The crystal's structure or ground state is in some doubt; see the notes after the results.", "values": {"sites": {"Tb1": {"Vzz_1e21_V_per_m2": null}, "Tb2": {"Vzz_1e21_V_per_m2": null}, "Tb3": {"Vzz_1e21_V_per_m2": null}, "Ir": {"Vzz_1e21_V_per_m2": 49.8, "asymmetry": 0.09, "Vzz_axis": "at 14° to its shortest bond (to Tb)", "isotope": "191Ir", "quadrupole_coupling_size_MHz": 983, "highest_NQR_line_MHz": 492}, "Br1": {"Vzz_1e21_V_per_m2": -10.9, "asymmetry": 0.77, "isotope": "79Br", "quadrupole_coupling_size_MHz": 81.3, "highest_NQR_line_MHz": 44.5}, "Br2": {"Vzz_1e21_V_per_m2": 2.43, "asymmetry": 0.65, "isotope": "79Br", "quadrupole_coupling_size_MHz": 18.2, "highest_NQR_line_MHz": 9.7}, "Br3": {"Vzz_1e21_V_per_m2": -10.8, "asymmetry": 0.78, "isotope": "79Br", "quadrupole_coupling_size_MHz": 80.9, "highest_NQR_line_MHz": 44.4}, "Br4": {"Vzz_1e21_V_per_m2": -5.9, "asymmetry": 0.22, "isotope": "79Br", "quadrupole_coupling_size_MHz": 44.1, "highest_NQR_line_MHz": 22.2}, "Br5": {"Vzz_1e21_V_per_m2": 4.91, "asymmetry": 0.42, "isotope": "79Br", "quadrupole_coupling_size_MHz": 36.6, "highest_NQR_line_MHz": 18.8}}}, "structure": {"cell": {"a": 7.26, "b": 9.02, "c": 9.124, "alpha": 108.94, "beta": 97.29, "gamma": 106.22}, "sites": [["Tb", "2i", 0.0259, 0.7, 0.9069], ["Tb", "2i", 0.1251, 0.0439, 0.7456], ["Tb", "2i", 0.3753, 0.144, 0.1849], ["Ir", "1a", 0, 0, 0], ["Br", "2i", 0.0902, 0.3714, 0.8217], ["Br", "2i", 0.1968, 0.7292, 0.6386], ["Br", "2i", 0.2676, 0.088, 0.4637], ["Br", "2i", 0.3681, 0.4695, 0.2784], ["Br", "2i", 0.4483, 0.8172, 0.0871]], "relaxed_in": "r²SCAN+rVV10", "starting_structure": "a calculated one from the Materials Project"}, "ground_state": {"method": "r²SCAN+rVV10", "program": "our DFT code", "energy_above_hull_meV_per_atom": 0, "magnetic_order_without_4f_moments": "ferromagnetic", "kind_of_order_is_decided_in_this_method": false}, "notes_on_the_results": {"notes": ["In 10²¹ V/m², Vzz comes out as −9.99 (asymmetry 0.27) at Tb1, −17.7 (asymmetry 0.42) at Tb2 and −18.3 (asymmetry 0.38) at Tb3. That isn't given as a value, since the 4f electrons are frozen as a round shell, which leaves out their own gradient.", "By Löwdin's projections in our DFT code, Ir's d orbitals hold 7.86 electrons, and dxy + dx²−y² − (dxz + dyz)/2 − dz² is −0.01, with z along the axis of Vzz. These counts move charge from anions to cations, so they compare only between sites with like neighbours, and to about 0.03 electron. A positive imbalance makes Vzz more positive, but uneven p orbitals, which aren't counted, often outweigh it.", "The gradient at Ir is less sure than the known error says.", "The remaining notes are on the crystal's structure and ground state.", "The magnetic order is undecided, since no order with opposed spins was tried.", "The ground state's band edges weren't searched for again with spin–orbit coupling, so its gap with that may be too wide.", "In r²SCAN+rVV10, a gap as narrow as this crystal's is often half the real one, or less."]}, "run_times": {"this_property": ["Our DFT code, r²SCAN+rVV10 single point with electric field gradients (17 atoms, 80 k-points, spin-polarised): 40 s on 16 vCPUs (Intel Xeon).", "Our DFT code, r²SCAN+rVV10 single point (17 atoms, 80 k-points, spin-polarised): 2.3 min on 16 vCPUs (AMD EPYC).", "Together these used 48 vCPU-minutes."]}}